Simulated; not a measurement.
{"formula": "TaCo2Zn", "space_group": "Fm-3m", "property": "magnetic moments under pressure", "method": {"name": "r²SCAN, from cells of slightly less and more volume with the shape and atoms relaxed, at 0 K", "program": "dft", "known_error": "In our tests of r²SCAN on three strongly magnetic metals, the net moment's fall with pressure was within 12% of the measured one in two of them, but three times too small in YFe₂, and in 29 crystals whose d ln m/d ln V was 1 or more, another meta-GGA found no magnetic order in half, and typically differed by a factor of two in the rest."}, "notes": ["The values leave out spin–orbit coupling.", "The remaining notes are on the crystal's structure and ground state.", "r²SCAN can give a metal moments that are too large, or that the real one lacks, and can choose the wrong order."], "caution": "The crystal's structure or ground state is in some doubt; see the notes after the results.", "values": {"log_moment_slope_with_log_volume": 1.84, "hydrostatic_bulk_modulus_GPa": 193}, "structure": {"cell": {"a": 5.904}, "sites": [["Ta", "4a", 0, 0, 0], ["Co", "8c", 0.25, 0.25, 0.25], ["Zn", "4b", 0.5, 0.5, 0.5]], "relaxed_in": "r²SCAN", "starting_structure": "a calculated one from the Materials Project"}, "ground_state": {"method": "r²SCAN", "program": "dft", "energy_above_hull_meV_per_atom": 0, "magnetic_order": "antiferromagnetic"}, "notes_on_the_results": {"notes": ["With 2% less and more volume (steps of 0.02 in ln V), and the shape and atoms relaxed, in the same magnetic order, the pressure changes by +4.03 and −3.67 GPa, which is a bulk modulus of 193 GPa.", "The integral of the spin density's size, which is 0.72 μB per atom, changes by −3.70% when squeezed and by +3.66% when stretched, so d ln m/d ln V is 1.84.", "The remaining notes are on the crystal's structure and ground state.", "In its magnetic order, a distortion strains the crystal by up to 2.5%, which is averaged out in the structure that is given."]}, "run_times": {"this_property": ["r²SCAN relaxation in a fixed cell, 7 runs (8 atoms, 864 k-points, spin-polarised, 1 step): 12 to 17 s each on 16 vCPUs (AMD EPYC), summing to 1.7 min."]}}